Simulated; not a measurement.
{"formula": "LiBiO2", "space_group": "P4/nmm", "property": "electric field gradients and quadrupole couplings", "method": {"name": "r²SCAN+rVV10", "program": "dft", "known_error": "In our tests on 74 crystals, 83 quadrupole couplings of various elements lay typically 10% from the measured ones, and within 25% four times in five, though small ones can be far off."}, "notes": ["The gradients are for atoms at rest. Vzz is the tensor's principal value of largest size. A coupling is the size of eQVzz/h, for the isotope's tabulated quadrupole moment Q (Stone, IAEA, INDC(NDS)-0833, 2021, and for Bi arXiv:2503.19488). A site's number counts its element's sites in the structure's order. The gradients are calculated with harder PAW data than usual, which can change the gradients at elements other than Bi by about a tenth.", "Spin–orbit coupling is left out, which can move the gradients at and beside Bi. In our tests it moved some heavy elements' by next to nothing, and Bi's in Bi₂Se₃ by over half.", "The remaining notes are on the crystal's structure and ground state.", "A real form can lie above another if it is made at high pressure or temperature. DFT can also misrank two forms, as r²SCAN puts rutile above anatase, and hcp Co above bcc.", "The gap in r²SCAN+rVV10 is typically 20 to 30% too narrow, by our tests.", "With spin–orbit coupling a gap in r²SCAN+rVV10 is usually too narrow, so it needn't be nearer the real one than the gap without."], "structure": {"origin_choice": 2, "cell": {"a": 3.431, "c": 9.322}, "sites": [["Li", "2a", 0.75, 0.25, 0], ["Bi", "2c", 0.25, 0.25, 0.3125], ["O", "2c", 0.25, 0.25, 0.0955], ["O", "2c", 0.25, 0.25, 0.6861]], "relaxed_in": "r²SCAN+rVV10", "starting_structure": "a calculated one from the Materials Project"}, "values": {"sites": {"Li": {"Vzz_1e21_V_per_m2": 0.063, "asymmetry": 0.0, "isotope": "7Li", "quadrupole_coupling_size_MHz": 0.061, "highest_NQR_line_MHz": 0.031}, "Bi": {"Vzz_1e21_V_per_m2": -82.9, "asymmetry": 0.0, "Vzz_axis": "along c (towards a neighbouring O)", "isotope": "209Bi", "quadrupole_coupling_size_MHz": 846, "highest_NQR_line_MHz": 141}, "O1": {"Vzz_1e21_V_per_m2": 8.26, "asymmetry": 0.0, "isotope": "17O", "quadrupole_coupling_size_MHz": 5.11, "highest_NQR_line_MHz": 1.53}, "O2": {"Vzz_1e21_V_per_m2": -7.74, "asymmetry": 0.0, "isotope": "17O", "quadrupole_coupling_size_MHz": 4.79, "highest_NQR_line_MHz": 1.44}}}, "ground_state": {"method": "r²SCAN+rVV10", "program": "dft", "energy_above_hull_meV_per_atom": 61, "magnetic_order": "none"}, "notes_on_the_results": {"notes": ["By Löwdin's projections, Bi's p orbital along the axis of Vzz holds 0.70 electrons, and the two across it 0.56 each on average. These counts move charge from anions to cations, so they compare only between sites with like neighbours, and to about 0.03 electron. In our tests an imbalance of under 0.2 electron followed the gradient poorly.", "The remaining notes are on the crystal's structure and ground state.", "The crystal lies 61 meV per atom above another structure of this formula, one from the Materials Project in space group C2/c."]}, "run_times": {"this_property": ["r²SCAN+rVV10 single point with electric field gradients (8 atoms, 324 k-points, 800 eV cutoff): 15 s on 4 vCPUs (AMD EPYC).", "r²SCAN+rVV10 single point (8 atoms, 324 k-points): 9 s on 4 vCPUs (AMD EPYC).", "Together these used 96 vCPU-seconds."]}}